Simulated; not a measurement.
{"formula": "MgZnO2", "space_group": "P3m1", "property": "large polarons", "method": {"name": "r²SCAN, by Fröhlich's model and Feynman's solution of it, from the band masses, the Born charges and the vibrations at Γ", "program": "dft", "known_error": "In our tests on six simple semiconductors and halides, the electrons' coupling lay within 20% of the value that follows from measurements in five (listed by Devreese, arXiv:cond-mat/0004497) and was half of it in CuCl (whose measured phonon we took from memory), and holes, edges of d or f bands and compounds of Pb, Bi or Po weren't tested."}, "notes": ["Masses are in electron masses, at the polar phonons' energy from each band edge, and α is the Fröhlich coupling. The model leaves out short-range forces, which can trap a carrier whatever its α.", "The remaining notes are on the crystal's structure and ground state.", "The gap of an oxide of Zn, Cd, In or tetravalent Sn in r²SCAN is often half the real one."], "structure": {"cell": {"a": 3.261, "c": 5.128}, "sites": [["Mg", "1a", 0, 0, 0], ["Zn", "1b", "1/3", "2/3", 0.4939], ["O", "1a", 0, 0, 0.6131], ["O", "1b", "1/3", "2/3", 0.1078]], "relaxed_in": "r²SCAN", "starting_structure": "a calculated one from the Materials Project"}, "values": {"electron_frohlich_coupling": 1.09, "electron_polaron_binding_meV": 85, "electron_polaron_mass_m_e": 0.36, "hole_frohlich_coupling": 2.82, "hole_polaron_binding_meV": 226, "hole_polaron_mass_m_e": 4.4, "mean_longitudinal_polar_phonon_meV": 77}, "ground_state": {"method": "r²SCAN", "program": "dft", "energy_above_hull_meV_per_atom": 53, "magnetic_order": "none"}, "notes_on_the_results": {"notes": ["ε∞ is 3.44 and ε₀ is 7.16, and 1/ε∞ − 1/ε₀, as a mean over directions, is 0.151. The longitudinal polar modes that screen most lie between 61 and 83 meV.", "Electrons, at Γ: the conductivity mass is 0.30, and α uses ⟨√m⟩² = 0.29. Summed over the polar modes, α is 1.09, and with a mean phonon of 77 meV the length √(ħ/2mω) is 13.1 Å. The polaron is bound by 84.8 meV, and its mass is 0.36.", "Holes, at Γ: the conductivity mass is 2.0, and α uses ⟨√m⟩² = 1.9, over 2 bands. Summed over the polar modes, α is 2.82, and with a mean phonon of 77 meV the length √(ħ/2mω) is 5.1 Å. The polaron is bound by 226 meV, and its mass is 4.4. With the band's anisotropy, the coupling adds to the polaron's mass, to first order, as α = 3.64 would in a round band. The bands' mixing, which is left out, would make the polaron heavier. By direction and band, the masses run from about 0.35 to 20 or more, so one mass stands for them only roughly. So heavy a carrier, with so short a length, may really be a small polaron, which this model doesn't describe.", "Each band within 0.12 eV of an edge is calculated out to 0.4 Å⁻¹ from it, and interpolated smoothly between the calculated directions. The conductivity mass is from the carriers' mean squared speed in those bands, by Boltzmann's weights. Their kT is set to two fifths of the phonons' energy, so that a parabolic band's current would be carried at that energy.", "For the coupling and the range of masses, a band is taken as a parabola in each direction, which understates α and the polaron's mass where it flattens further out. Where it doesn't reach the phonons' energy, the parabola is fitted where it comes nearest to that, and is rough. In the coupling, a split-off band counts by its Boltzmann factor at 300 K, or is left out if it's over 0.04 eV away and flat in some direction. A polaron's mass is the conductivity mass times the factor that Feynman's whole solution gives for the ellipsoid that best fits its band."]}, "run_times": {"this_property": ["r²SCAN DFPT Γ-point phonons, permittivity and Born charges with their ground state (4 atoms, 384 k-points, further k-points of its own for the field's response): 30 s on 4 vCPUs (Intel Xeon Platinum 8488C).", "r²SCAN single point with band energies (4 atoms, 240 k-points, bands at 56 k-points): 6 s on 4 vCPUs (AMD EPYC).", "Together these used 2.4 vCPU-minutes."]}}